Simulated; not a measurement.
{"formula": "Rb9Au3O2", "space_group": "P-3m1", "property": "Mössbauer parameters", "of": {"nucleus": "197Au"}, "method": {"name": "r²SCAN", "program": "dft", "known_error": "Those of linear gold(I) were 11 to 38% too small, and those of square-planar gold(III) up to 1.9 mm/s off, most of all where the measured one is near zero."}, "notes": ["Spin–orbit coupling is left out, which can move the gradients at and beside Au. In our tests it moved some heavy elements' by next to nothing, and Bi's in Bi₂Se₃ by over half.", "The line was fitted to shifts from −1.47 to +2.45 mm/s, so one outside that range may be further off."], "caution": "Some of these results are doubtful; see the notes after them.", "structure": {"cell": {"a": 7.874, "c": 9.664}, "sites": [["Rb", "3e", 0.5, 0, 0], ["Rb", "6i", 0.1758, 0.8242, 0.3201], ["Au", "1a", 0, 0, 0], ["Au", "2d", "1/3", "2/3", 0.6521], ["O", "2d", "1/3", "2/3", 0.168]], "relaxed_in": "r²SCAN", "starting_structure": "a calculated one from the Alexandria database"}, "values": {"sites": {"Au1": {"isomer_shift_mm_per_s": null, "quadrupole_splitting_mm_per_s": -0.66, "Vzz_1e21_V_per_m2": -6.23, "asymmetry": 0, "Vzz_axis": "along c"}, "Au2": {"isomer_shift_mm_per_s": null, "quadrupole_splitting_mm_per_s": 0.34, "Vzz_1e21_V_per_m2": 3.24, "asymmetry": 0, "Vzz_axis": "along c"}}}, "ground_state": {"method": "r²SCAN", "program": "dft", "energy_above_hull_meV_per_atom": 25, "magnetic_order": "none"}, "notes_on_the_results": {"notes": ["The parameters are for atoms at rest. Velocities are for the γ ray of 77.3 keV. The splitting has the sign of eQVzz, for the ground level's tabulated quadrupole moment Q of +547 mb (Stone, IAEA, INDC(NDS)-0833, 2021). A site's number counts its element's sites in the structure's order.", "At Au1 the isomer shift comes out as +6.86 mm/s.", "At Au1, a coarser mesh of k-points changes the quadrupole splitting by 0.07 mm/s.", "At Au2 the isomer shift comes out as +6.60 mm/s.", "At Au2, a coarser mesh of k-points changes the quadrupole splitting by 0.03 mm/s.", "By Löwdin's projections in the DFT code, Au1's d orbitals hold 9.95 electrons, and dxy + dx²−y² − (dxz + dyz)/2 − dz² is 0.00, with z along the axis of Vzz; Au2's d orbitals hold 9.95 electrons, and dxy + dx²−y² − (dxz + dyz)/2 − dz² is 0.00, with z along the axis of Vzz. These counts move charge from anions to cations, so they compare only between sites with like neighbours, and to about 0.03 electron. A positive imbalance makes Vzz more positive, but uneven p orbitals, which aren't counted, often outweigh it.", "The isomer shift is against a source in Pt, from the density at the nucleus by a straight line that is fitted to the measured shifts of 12 sites. It misses those by nearly a fifth of their range, so the shift isn't given as a value."]}, "run_times": {"this_property": ["r²SCAN single point with electric field gradients (14 atoms, 448 k-points): 92 s on 4 vCPUs (Intel Xeon).", "r²SCAN single point with electric field gradients on a coarser k-mesh as a check (14 atoms, 240 k-points): 26 s on 4 vCPUs (Intel Xeon).", "r²SCAN single point (14 atoms, 240 k-points): 15 s on 16 vCPUs (Intel Xeon).", "Together these used 12 vCPU-minutes."]}}